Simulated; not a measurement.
{"formula": "Ba2InRhO6", "space_group": "Fm-3m", "property": "magnetic moments under pressure", "method": {"name": "r²SCAN, from cells of slightly less and more volume with the shape and atoms relaxed, at 0 K", "program": "dft", "known_error": "In our tests of r²SCAN on three strongly magnetic metals, the net moment's fall with pressure was within 12% of the measured one in two of them, but three times too small in YFe₂, and in 29 crystals whose d ln m/d ln V was 1 or more, another meta-GGA found no magnetic order in half, and typically differed by a factor of two in the rest."}, "notes": ["The remaining notes are on the crystal's structure and ground state.", "Without a U, r²SCAN can turn an insulating oxide or halide with moments into a metal.", "r²SCAN can give a metal moments that are too large, or that the real one lacks, and can choose the wrong order."], "caution": "The crystal's structure or ground state is in some doubt; see the notes after the results.", "values": {"log_moment_slope_with_log_volume": 0.07, "hydrostatic_bulk_modulus_GPa": 152}, "structure": {"cell": {"a": 8.207}, "sites": [["Ba", "8c", 0.25, 0.25, 0.25], ["In", "4a", 0, 0, 0], ["Rh", "4b", 0.5, 0.5, 0.5], ["O", "24e", 0.2605, 0, 0]], "relaxed_in": "r²SCAN", "starting_structure": "a calculated one from the Alexandria database"}, "ground_state": {"method": "r²SCAN", "program": "dft", "energy_above_hull_meV_per_atom": 8, "magnetic_order": "ferromagnetic"}, "notes_on_the_results": {"notes": ["With 2% less and more volume (steps of 0.02 in ln V), and the shape and atoms relaxed, in the same magnetic order, the pressure changes by +3.19 and −2.90 GPa, which is a bulk modulus of 152 GPa.", "The integral of the spin density's size, which is 0.21 μB per atom, changes by −0.13% when squeezed and by +0.13% when stretched, so d ln m/d ln V is 0.07. The net moment doesn't change.", "The remaining notes are on the crystal's structure and ground state.", "The Rh ions lie on a symmetry axis and, by a rough count from the net moment, may have their d level partly filled. Uniform strains that split it led to no clearly lower state, but no run started from a Jahn–Teller distortion that alternates from ion to ion. So r²SCAN could have missed a gap that needs such a distortion, or an order of the orbitals or charges.", "The ground state leaves out spin–orbit coupling, which is strong on Rh, and can change or remove the moments, and with them the order and any gap."]}, "run_times": {"this_property": ["r²SCAN relaxation in a fixed cell, 3 runs (10 atoms, 9×9×9 k-mesh, spin-polarised): from 8 s (1 step) to 11 s (3 steps) on 16 vCPUs (AMD EPYC), summing to 29 s."]}}